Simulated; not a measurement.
{"formula": "VMo2Se2S4", "space_group": "P3m1", "property": "band gap and magnetic moments under pressure", "method": {"name": "r²SCAN+rVV10, from cells of slightly less and more volume with the shape and atoms relaxed, at 0 K", "program": "dft", "known_error": "In our tests of r²SCAN on nine mostly stiff crystals without moments, the gap's dE/d ln V was on average 1.0 eV from the measured one and its dE/dP 7 meV per GPa, though a soft crystal's error per GPa can be many times that, and those tests say nothing of a magnet's slopes."}, "notes": ["Its molecules, chains or layers are only weakly bound to one another, so the modulus, and any slope per GPa, is rough.", "The remaining notes are on the crystal's structure and ground state.", "r²SCAN+rVV10 can choose the wrong magnetic order, or give one to a crystal that really has none."], "caution": "Some of these results are doubtful; see the notes after them.", "values": {"gap_slope_with_pressure_meV_per_GPa": -78.5, "gap_slope_with_log_volume_eV": 2.7, "least_direct_gap_slope_with_log_volume_eV": -0.89, "log_moment_slope_with_log_volume": 0.38, "hydrostatic_bulk_modulus_GPa": 34.4}, "structure": {"cell": {"a": 3.217, "c": 19.426}, "sites": [["V", "1a", 0, 0, 0], ["Mo", "1a", 0, 0, 0.3549], ["Mo", "1b", "1/3", "2/3", 0.6732], ["Se", "1b", "1/3", "2/3", 0.083], ["Se", "1b", "1/3", "2/3", 0.917], ["S", "1a", 0, 0, 0.5938], ["S", "1a", 0, 0, 0.7526], ["S", "1b", "1/3", "2/3", 0.2755], ["S", "1b", "1/3", "2/3", 0.4343]], "relaxed_in": "r²SCAN+rVV10", "starting_structure": "a calculated one from the Alexandria database"}, "ground_state": {"method": "r²SCAN+rVV10", "program": "dft", "energy_above_hull_meV_per_atom": 29, "band_gap_eV": 0.21, "magnetic_order": "ferromagnetic", "kind_of_order_is_decided_in_this_method": false}, "notes_on_the_results": {"notes": ["With 1% less and more volume (steps of 0.01 in ln V), and the shape and atoms relaxed, in the same magnetic order, the pressure changes by +0.37 and −0.32 GPa, which is a bulk modulus of 34.4 GPa. Each 1% of volume changes a by 0.11% and c by 0.78%.", "The r²SCAN+rVV10 gap changes by −28 meV when squeezed and by +26 meV when stretched, so dE/d ln V is 2.70 eV and dE/dP is −78.5 meV per GPa.", "The least direct gap changes by +9 meV when squeezed and by −9 meV when stretched, so its dE/d ln V is −0.89 eV and its dE/dP is 25.9 meV per GPa.", "The integral of the spin density's size, which is 0.16 μB per atom, changes by −0.39% when squeezed and by +0.37% when stretched, so d ln m/d ln V is 0.38. The net moment doesn't change.", "Its elastic constants didn't settle whether the structure is mechanically stable, and these results are for it with its symmetry kept.", "A slope of under 1 eV in the volume is within the method's error, so even its sign is unsure.", "The remaining notes are on the crystal's structure and ground state.", "The magnetic order is undecided, since the lowest states are too close to rank with confidence.", "Calculated moments can open a gap as narrow as this crystal's in one that is really a metal, as r²SCAN's do in TaSe₂, though a real gap may also be wider."]}, "run_times": {"this_property": ["r²SCAN+rVV10 relaxation in a fixed cell, 5 runs (9 atoms, 288 k-points, spin-polarised): from 15 s (1 step) to 35 s (4 steps) on 16 vCPUs, summing to 2.1 min.", "r²SCAN+rVV10 single point with band energies, 3 runs (9 atoms, 288 k-points, bands at 125 k-points, spin-polarised): 22 to 23 s each on 16 vCPUs (AMD EPYC), summing to 68 s.", "Together these used 52 vCPU-minutes."]}}